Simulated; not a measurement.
{"formula": "Na2SrTa2O7", "space_group": "I4/mmm", "property": "electric field gradients and quadrupole couplings", "method": {"name": "r²SCAN", "program": "dft", "known_error": "In our tests on 74 crystals, 83 quadrupole couplings of various elements lay typically 10% from the measured ones, and within 25% four times in five, though small ones can be far off."}, "notes": ["The gradients are for atoms at rest. Vzz is the tensor's principal value of largest size. A coupling is the size of eQVzz/h, for the isotope's tabulated quadrupole moment Q (Stone, IAEA, INDC(NDS)-0833, 2021). A site's number counts its element's sites in the structure's order.", "Spin–orbit coupling is left out, which can move the gradients at and beside Ta. In our tests it moved some heavy elements' by next to nothing, and Bi's in Bi₂Se₃ by over half.", "The remaining notes are on the crystal's structure and ground state.", "The gap in r²SCAN is typically 20 to 30% too narrow, by our tests."], "values": {"sites": {"Na": {"Vzz_1e21_V_per_m2": -1.14, "asymmetry": 0.0, "Vzz_axis": "along c (towards a neighbouring O)", "isotope": "23Na", "quadrupole_coupling_size_MHz": 2.87, "highest_NQR_line_MHz": 1.43}, "Sr": {"Vzz_1e21_V_per_m2": 1.62, "asymmetry": 0.0, "isotope": "87Sr", "quadrupole_coupling_size_MHz": 11.9, "highest_NQR_line_MHz": 1.99}, "Ta": {"Vzz_1e21_V_per_m2": -14.4, "asymmetry": 0.0, "isotope": "181Ta", "quadrupole_coupling_size_MHz": 1105, "highest_NQR_line_MHz": 237}, "O1": {"Vzz_1e21_V_per_m2": 1.66, "asymmetry": 0.0, "isotope": "17O", "quadrupole_coupling_size_MHz": 1.03, "highest_NQR_line_MHz": 0.308}, "O2": {"Vzz_1e21_V_per_m2": -3.67, "asymmetry": 0.0, "isotope": "17O", "quadrupole_coupling_size_MHz": 2.27, "highest_NQR_line_MHz": 0.681}, "O3": {"Vzz_1e21_V_per_m2": -2.45, "asymmetry": 0.67, "isotope": "17O", "quadrupole_coupling_size_MHz": 1.52, "highest_NQR_line_MHz": 0.424}}}, "structure": {"cell": {"a": 3.95, "c": 20.48}, "sites": [["Na", "4e", 0, 0, 0.1966], ["Sr", "2a", 0, 0, 0], ["Ta", "4e", 0, 0, 0.3963], ["O", "2b", 0, 0, 0.5], ["O", "4e", 0, 0, 0.3063], ["O", "8g", 0, 0.5, 0.0939]], "relaxed_in": "r²SCAN", "starting_structure": "a calculated one, made by putting other elements into a structure from the Materials Project or the Crystallography Open Database and relaxing it with the learned potential PET-OMat"}, "ground_state": {"method": "r²SCAN", "program": "dft", "energy_above_hull_meV_per_atom": 16, "magnetic_order": "none"}, "run_times": {"this_property": ["r²SCAN single point with electric field gradients (12 atoms, 256 k-points): 12 s on 4 vCPUs (Intel Xeon)."]}}